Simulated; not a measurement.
{"property": "binding of a point defect to a dislocation", "host": "BP", "host_structure": "zinc-blende", "dislocation": "30° Shockley partial", "burgers_vector": "1/6⟨112⟩, 1.85 Å long", "line": "⟨110⟩", "glide_plane": "{111}", "core": "P core", "form": "glide set, with its core atoms paired along the line", "defect": "C in place of B", "series": ["Substitutes for B, and its vacancy, at the 30° Shockley partial (P core) in BP, by defect", "C in place of B at the dislocations of BP, by dislocation"], "definition": "The defect's energy in the perfect crystal less that at its best place found at the core, each over the same cell without it, so that a positive value means attraction. The defect is defined by the atoms added and removed, and may take any shape. The main value has the Fermi level at the middle of each method's own gap, and on each side the charge that HSE06 makes stable there, among those found. The cores' own bands keep their filling.", "cell": "A periodic cell of 576 atoms, 12.8 Å long along the line, has two straight dislocations of opposite sign, joined by a ribbon of intrinsic stacking fault. Each lies 15 Å from the nearest other, and the cell was strained to cancel its mean stress, except along the line. The two cores are chemically unlike, and can carry opposite charges, which shifts each one's electrostatic potential. One dislocation takes the defect.", "method": "Plane-wave PAW DFT in our DFT code, at 0 K, with no vibrations or spin–orbit coupling. Every run has a cutoff of 330 eV (the middle of its fade, and below the program's default for many elements) and Gaussian smearing of 0.01 eV. r²SCAN relaxed the structures, at its own lattice. The values in HSE06 and a dielectric-dependent r²SCAN hybrid (11.4% exact exchange, which is 1/ε∞ in r²SCAN) are single points on those. Each supercell's energy follows our DFT code's search for lower electronic states, magnetic ones included. The reference is a perfect supercell of 576 atoms with the same length along the line. Forces are under 0.02 eV/Å, at the k-point (¼, ¼, ¼). Charged cells have Kumagai and Oba's correction, with r²SCAN's static permittivity (a mean of 8.8), and the two cells are aligned by the potential at the atoms farthest from the cores. A charge counts only where our own test finds its carriers bound to the defect, and not spread through the cell or along a core. A carrier that only a hybrid's own relaxation would trap is missed.", "search": "At the core the learned potential PET-MAD made 68 relaxations, from unlike sites and from random leaps. At each charge of the main search another learned potential relaxed 46 starts. DFT relaxed 20 structures: the lowest of those and some sites picked for their strain or bonding, and at other charges its own lowest and some with a bond opened. The perfect crystal was searched likewise, with 3 in DFT.", "known_errors": "This kind of calculation missed its small check against measurements. In Si, r²SCAN binds neutral O 44% and neutral B 90% more strongly than measured, and neutral Au 53% more weakly, though measurements average over sites. A weaker check of sites, mostly against images of nitride alloys, passed with 9 of 10: in eight cases in GaN, AlN and diamond (four from one experiment) r²SCAN puts the solute on the observed side of the core, as its size alone would, and in GaN it picks the dislocation that gathers more Al, but not the one that gathers more Mg. Binding energies in other hosts, and the charge levels, are unchecked. In 15 repeats, a cell with 1.8 times the atoms changed r²SCAN's binding by 0.025 eV (3%) on average, and by up to 0.08 eV (20%) for a charged dopant in GaAs. In 5, a longer line changed it by 0.016 eV (1%) on average. In 29 random cases, two searches from different seeds, one twice as wide and neither with exchanges of atoms, gave main values within 0.05 eV in 25. For a vacancy and an interstitial in SiC they differed by 0.6 and 0.7 eV (19 and 66%). In 6 cases the energy at some charge differed by over 0.1 eV, so the other charges and the levels are less sure. On 67 bindings in 14 semiconductors, r²SCAN in VASP differed by 0.024 eV (2%) on average, and at most by 0.18 eV (43%), for Cu in InP. That leaves out five in which VASP ended in another spin state, and those in which it gave no value. In 58 tests of r²SCAN, PBEsol and RPBE on small cells, these settings gave forces within 0.5% of those at 600 eV with the default cores.", "doubts": ["A charged defect's binding here includes the electrostatic potential of a charged line, which depends on the distance to the other core, and in a real crystal on its screening."], "charge": {"at_the_core": 1, "in_the_perfect_crystal": 1}, "binding_energy_eV": {"r²SCAN": 0.11, "HSE06": 0.11, "dielectric-dependent r²SCAN hybrid": 0.11}, "agreement": "All find attraction. They span 0.00 eV, or 0% of their mean size.", "second_code": {"about": "r²SCAN single points on the same structures and k-points, in VASP at 520 eV with its own PAW files and from the same starting moments, with the charge +1 on both sides.", "binding_eV": {"VASP": 0.11, "our DFT code": 0.11}}, "by_charge": {"+1": {"r²SCAN at the core": "4 P at 1.87–1.94 Å, 0.0 μB", "r²SCAN in the perfect crystal": "4 P at 1.93 Å, 0.0 μB", "binding_eV": {"r²SCAN": 0.11, "HSE06": 0.11}}, "0": {"r²SCAN at the core": "4 P at 1.86–1.95 Å, 1.0 μB", "r²SCAN in the perfect crystal": "4 P at 1.94 Å, 1.0 μB", "binding_eV": {"r²SCAN": 0.42}}, "−1": {"r²SCAN at the core": "4 P at 1.88–1.95 Å, 0.0 μB", "r²SCAN in the perfect crystal": "leaves electrons in a band"}, "−3": {"r²SCAN at the core": "leaves electrons in a band", "r²SCAN in the perfect crystal": "not calculated"}}, "charge_levels": {"about": "Transitions between the charges that count, in eV above the perfect crystal's valence edge, so with no shallow, hydrogen-like ones. HSE06 has only the charges that r²SCAN makes stable, or nearly so, in or near its gap, at the core or in the crystal. The core's are given only within the window in which the clean core stays neutral, as judged by the clean array's bands and by opening a bond to trap two carriers.", "r²SCAN": {"crystal's_gap": 1.42, "in_the_perfect_crystal": {"+1/0": 1.31}, "window": [0.15, 1.15], "at_the_core": {"+1/−1": 0.86}, "binding_eV_with_the_Fermi_level_at_the_window's_ends": [0.11, 0.7]}, "HSE06": {"crystal's_gap": 1.96, "in_the_perfect_crystal": {"+1/0": 1.83}, "window": [0.16, 1.68], "at_the_core": {"+1/−1": 1.21}, "binding_eV_with_the_Fermi_level_at_the_window's_ends": [0.11, 1.04]}}, "by_place": {"about": "r²SCAN's binding at each unlike place that it relaxed, with the charge +1 there and in the perfect crystal.", "columns": ["x from the core's middle (Å)", "y", "the clean site's volume (% over the crystal's)", "nearest atoms", "binding (eV)"], "rows": [[0.9, -5.4, -3.3, "4 P at 1.87–1.94 Å", 0.11], [-6.5, -7.9, 0.0, "4 P at 1.93–1.94 Å", 0.01, "between the dislocations"], [4.4, 0.0, -1.2, "4 P at 1.87–1.95 Å", -0.08], [-0.1, -2.8, -1.9, "4 P at 1.88–1.93 Å", -0.1], [1.7, -0.1, -1.2, "4 P at 1.85–1.96 Å", -0.24], [0.4, 2.5, 5.9, "4 P at 1.87–2.08 Å", -0.56], [1.6, -0.1, 7.2, "4 P at 1.92–1.97 Å", -0.57], [-1.7, -0.1, 7.5, "4 P at 1.92–1.98 Å", -0.6]]}, "structures_in_r²SCAN": {"about": "Of the main states. Atoms are given in Å from the guest, with z along the line, and at the core y normal to {111}. The crystal's nearest neighbours are 1.96 Å apart. A Löwdin charge depends on its basis, and suits only a comparison of the two places.", "clean_core": {"period_ang": 6.42, "in_6.42_ang_of_line": {"rings_of_3_4_5_or_7_atoms": {"5": 3}, "atoms_without_their_four_usual_neighbours": {"P bonded to 3 B and 1 P": 2}}, "shortest_and_longest_bonds_ang": {"B–P": [1.9, 2.08], "P–P": [2.35, 2.35]}, "least_and_greatest_bond_angle_deg": [92, 123]}, "at_the_core": {"ang_from_the_core's_middle": 5.4, "side": "the extra half-plane's (compressed)", "clean_site's_Voronoi_volume_percent_over_the_crystal's": -3.3, "clean_site's_neighbours": {"P": 4}, "electron's_potential_energy_at_the_clean_site_over_the_far_atoms'_eV": 0.09, "nearest_atoms": "4 P at 1.87–1.94 Å", "ang_off_its_site": 0.01, "host_atoms_that_moved_over_0.3_bonds": 0, "Lowdin_charge_e": -0.65, "moment_added_to_the_cell_muB": 0.0, "charge_correction_eV": 0.1, "atoms": ["C 0.00 0.00 0.00", "P -0.01 1.87 -0.01", "P 0.90 -0.60 1.56", "P -1.83 -0.61 0.08", "P 0.90 -0.60 -1.61", "B 2.73 0.08 1.49", "B 0.91 -2.54 1.57", "B -0.95 2.56 -1.54", "B -2.76 0.03 -1.49", "B -1.83 -2.54 0.07", "B 0.91 -2.54 -1.61", "B -0.93 2.55 1.59", "B -0.03 0.06 -3.19", "B 1.79 2.64 -0.14", "B -0.03 0.06 3.20", "B 2.73 0.08 -1.69", "B -2.76 0.04 1.71"]}, "in_the_perfect_crystal": {"nearest_atoms": "4 P at 1.93 Å", "ang_off_its_site": 0.0, "host_atoms_that_moved_over_0.3_bonds": 0, "Lowdin_charge_e": -0.63, "moment_added_to_the_cell_muB": 0.0, "charge_correction_eV": 0.1, "atoms": ["C 0.00 0.00 0.00", "P 0.00 1.93 0.00", "P -1.82 -0.64 0.00", "P 0.91 -0.64 1.58", "P 0.91 -0.64 -1.58", "B -0.93 2.60 1.60", "B -2.76 0.01 -1.60", "B -2.76 0.01 1.60", "B -0.93 2.60 -1.60", "B -1.83 -2.61 0.00", "B 0.91 -2.61 1.59", "B 0.91 -2.61 -1.59", "B 1.85 2.60 0.00", "B 2.77 0.01 -1.59", "B 2.77 0.01 1.59", "B -0.01 0.01 -3.19", "B -0.01 0.01 3.19"]}}, "run_times": ["r²SCAN relaxation of the host alone in the dipole's cell, with a search for lower electronic states, in our DFT code (576 atoms): 23 s on one H100.", "a search of a defect's sites and shapes, with the learned potential PET-MAD, 2 runs (576 atoms): 365 to 432 s each on 16 vCPUs (AMD EPYC 9755).", "r²SCAN relaxation of the defect in the dipole's cell, with a search for lower electronic states, in our DFT code, 20 runs (576 atoms): 19 to 53 s each on one H100.", "relaxations with a learned potential, and not DFT, 7 runs (576 atoms): 3 to 13 s each on one shared H100.", "r²SCAN relaxation of the host after the guest has left, in the dipole's cell, with a search for lower electronic states, in our DFT code (576 atoms): 27 s on one H100.", "HSE06 single point of the defect in the dipole's cell, with a search for lower electronic states, in our DFT code, 2 runs (576 atoms): 33 to 37 s each on one H100.", "HSE06 single point of the host alone in the dipole's cell, with a search for lower electronic states, in our DFT code (576 atoms): 33 s on one H100.", "r²SCAN relaxation of carriers that the clean core traps, in the dipole's cell, with a search for lower electronic states, in our DFT code, 2 runs (576 atoms): 20 to 26 s each on one H100.", "HSE06 single point of carriers that the clean core traps, in the dipole's cell, with a search for lower electronic states, in our DFT code (576 atoms): 36 s on one H100.", "dielectric-dependent r²SCAN hybrid single point of the defect in the dipole's cell, with a search for lower electronic states, in our DFT code (576 atoms): 58 s on one H100.", "dielectric-dependent r²SCAN hybrid single point of the host alone in the dipole's cell, with a search for lower electronic states, in our DFT code (576 atoms): 44 s on one H100.", "r²SCAN relaxation of the host alone in the perfect supercell, with a search for lower electronic states, in our DFT code (576 atoms): 20 s on one H100.", "r²SCAN relaxation of the defect in the perfect supercell, with a search for lower electronic states, in our DFT code, 3 runs (576 atoms): 18 to 31 s each on one H100.", "HSE06 single point of the defect in the perfect supercell, with a search for lower electronic states, in our DFT code, 2 runs (576 atoms): 32 to 41 s each on one H100.", "HSE06 single point of the host alone in the perfect supercell, with a search for lower electronic states, in our DFT code (576 atoms): 32 s on one H100.", "dielectric-dependent r²SCAN hybrid single point of the defect in the perfect supercell, with a search for lower electronic states, in our DFT code (576 atoms): 40 s on one H100.", "dielectric-dependent r²SCAN hybrid single point of the host alone in the perfect supercell, with a search for lower electronic states, in our DFT code (576 atoms): 41 s on one H100."]}